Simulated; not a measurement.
{"formula": "Al4SnO7", "space_group": "Pmn2_1", "property": "band gap", "method": {"name": "HSE06, without phonons or spin–orbit coupling, but for the values that name the coupling", "program": "dft"}, "notes": ["The change that spin–orbit coupling makes to the gap is from HSE06 made self-consistent with it.", "Coordinates of k are in the reciprocal axes of the conventional cell."], "structure": {"cell": {"a": 12.64, "b": 5.177, "c": 4.966}, "sites": [["Al", "4b", 0.1207, 0.1699, 0], ["Al", "4b", 0.2443, 0.6732, 0.0139], ["Sn", "2a", 0, 0.6663, 0.3401], ["O", "2a", 0, 0.3104, 0.1005], ["O", "4b", 0.1237, 0.8375, 0.0835], ["O", "4b", 0.1479, 0.1957, 0.6646], ["O", "4b", 0.2199, 0.3643, 0.1676]], "relaxed_in": "r²SCAN", "starting_structure": "a calculated one from the Alexandria database"}, "values": {"band_gap_eV": 4.67, "gap_type": "indirect", "valence_top_at": "zone-boundary point k = (0, 0.5, 0)", "conduction_bottom_at": "Γ", "least_direct_gap_eV": 5.08, "least_direct_gap_at": "Γ", "band_gap_with_spin_orbit_eV": 4.65, "least_direct_gap_with_spin_orbit_eV": 5.06}, "ground_state": {"method": "r²SCAN", "program": "dft", "energy_above_hull_meV_per_atom": 110, "band_gap_eV": 3.97, "band_gap_with_spin_orbit_eV": 3.95, "magnetic_order": "none"}, "notes_on_the_results": {"on_the_method": {"known_error": "In our tests on crystals other than halides to which it gave 4 to 6 eV, HSE06 missed 14 measured band gaps by 0.4 eV on average, nearly always too narrow, and 28 edges of absorption by as much, either way."}}, "run_times": {"this_property": ["HSE06 single point with band energies, 2 runs (24 atoms, bands at 1 k-point): 15 s (12 k-points) and 20 s (18 k-points) on 16 vCPUs (AMD EPYC).", "HSE06+SOC single point with band energies (24 atoms, 12 k-points, bands at 1 k-point): 94 s on 16 vCPUs (AMD EPYC).", "Together these used 34 vCPU-minutes."]}}